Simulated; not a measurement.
{"title": "On β-Si₃N₄(0001) with 6.0 F and 6.0 NH per nm², Hhfac hands one hfac to one Si atom, and leaves with one of the surface's halogen atoms", "sort": "barrier of a ligand exchange", "process": "A model of a step in thermal atomic layer etching. Materials and reagents are varied systematically, so this pair needn't be a known or workable etch.", "equation": "F* + Hhfac → hfac* + HF", "notation": "A star marks what is bound to the surface. Each gas is the one written molecule, though some would condense or form dimers, as those of Al and Ga do strongly. hfac is hexafluoroacetylacetonate.", "surface": "β-Si₃N₄(0001) with 6.0 F and 6.0 NH per nm². The reacting atom is one of the top Si atoms, chosen for its bonds to F. It starts with 3 N and 1 F as neighbours, of which 1 F is terminal. Only paths that hand the ligand to that atom were searched.", "series": [{"series": "On fluorides and fluorinated surfaces, Hhfac hands one hfac to a metal atom, and leaves with one of the surface's halogen atoms", "what_changes": "the surface", "here": "β-Si₃N₄(0001) with 6.0 F and 6.0 NH per nm²"}, {"series": "On β-Si₃N₄(0001) with 6.0 F and 6.0 NH per nm², HL hands one L to one Si atom, and leaves with one of the surface's halogen atoms", "what_changes": "the ligand L", "here": "hfac"}], "method": {"slab": "The slab was cut from the bulk crystal, with five atomic planes. Its lowest layers are held at the bulk's places, and their cut bonds are capped with H. Its top was annealed with the learned potential PET-MAD-S 1.6, and r²SCAN+rVV10 then chose among several forms. For this record DFT relaxed all but the 60 held atoms of the slab's 141 (Si₄₅N₆₀H₂₇F₉), in a periodic cell of 13.16 by 13.16 Å at 120° (1.50 nm²) that is 25 Å high.", "dft": "Plane-wave PAW DFT, with a cutoff of 570 eV (around which the plane waves fade out), the Γ point alone, Gaussian smearing of 0.02 eV and a dipole correction. Each gas is one molecule in a box, at the same cutoff. Structures were converged on r²SCAN+rVV10's own forces, to 0.03 eV/Å unless a doubt says otherwise, by our optimiser, in which a learned potential only chooses the next point. Each energy is then a single point with a search for lower electronic states, magnetic ones included. The values in HSE06-D3(BJ), rev-vdW-DF2, RPBE and ωB97M-V are such single points on r²SCAN+rVV10's structures, and not those methods' own minima or saddles. RPBE has no dispersion term, so can put a state that dispersion binds, as it does a large adsorbed molecule, far too high.", "search": "Paths were searched with the potential PET-MAD (PET-MAD-S 1.6, learned from r²SCAN without spin), with D3(BJ) added. From 2 choices of reacting atoms it relaxed 224 poses with the bonds half made, tried to climb from 32 of them to saddles, and drove the bonds from 20 other starts, and found 13 paths, repeats included. 3 of the lowest paths were then tried in DFT. The record gives one that runs downhill from the gas if there is one, and otherwise the lowest, preferring those without side reactions. Each saddle has a negative curvature in DFT, and was followed down on both sides. A lower path, or another reaction altogether, may exist. Any barrier between the gas and the path's start wasn't searched for in DFT. Where a path's products lie above its saddle, it was ranked mostly by their energy in the potential. The potential also searched for deeper bound states, from about 30 starts in which the ligand had already passed. By the potential, none was deep enough for its rise to the products to exceed the path's largest.", "zero_point_terms": "They are harmonic, from the vibrations of 11 atoms at and around the reacting bonds, with all the others held. None is given for a value whose free molecule isn't wholly among those atoms.", "warnings": "The optimiser's points go through the program's interface for dynamics, which can warn of a trajectory's energy whenever the search jumps to an unrelated structure. A real change of electronic state at a given structure shows against its single point, and is then listed as a doubt."}, "known_errors": ["This sort missed our check against the temperatures at which chlorosilanes begin to exchange Cl for F on fluoride powders, which tests only an order. Over 14 cases, the path's highest point over the free reagent in r²SCAN+rVV10 put 16 of 22 like pairs (73%) in the measured order, where the mark was 75% and chance gives 50%. No other reagent or sort of surface was tested. Si(CH₃)₄, which doesn't react, lay above SiCl₄ on 5 of the 5 fluorides that have both values, where the mark was 5 of 6. No single step's measured barrier was found.", "A search with twice the effort and another seed led DFT to a highest saddle or a product over 0.1 eV lower in 8 of 28 repeated cases (by up to 1.19 eV), and to another sort of outcome in 3. On bare oxides alone, it found a lower one in 4 of 7. A finer k-mesh changed 14 cases' energies by 0.003 eV on average (0.4% of their mean size), and by at most 0.01.", "Molecules and crystals passed our check of the changes between like cases, against measured or tabulated enthalpies, which include the vibrations that these energies lack. r²SCAN+rVV10's mean errors, with their shares of the enthalpies' mean size, were 0.17 eV (5%) for 19 sublimations of halides, 0.10 eV (9%) for 13 gaseous dimers and adducts, 0.31 eV (33%) for 9 gas reactions that each exchange two to four F for Cl (half of it from InF₃ alone) and 0.33 eV (35%) for 4 reactions that form gaseous acetylacetonates. In the first two groups its values mostly lie above the enthalpies. On r²SCAN+rVV10's structures the four shares were 4, 8, 50 and 52% in HSE06-D3(BJ); 11, 10, 39 and 46% in rev-vdW-DF2; 43, 42, 41 and 53% in RPBE; 4, 5, 35 and 24% in ωB97M-V.", "Energies are electronic ones, extrapolated to no smearing, with no zero-point, thermal or entropy terms and no spin–orbit coupling. They hold for this slab and coverage, and the slab's size wasn't varied for this case."], "doubts": ["Some of these results are doubtful; see the notes after them."], "reacting_bonds": {"site_and_mechanism": "H goes to a terminal F of the same Si atom", "bonds_to_form": ["O143–Si85", "H142–F133"], "bonds_to_break": ["H142–O155"], "bonds_free_to_break_or_stay": ["F133–Si85"]}, "outcome": "One saddle was found on the path.", "values": [{"quantity": "barrier", "definition": "The energy of the saddle less that of the path's start.", "eV": {"r²SCAN+rVV10": 2.18, "HSE06-D3(BJ)": 2.27, "rev-vdW-DF2": 2.12, "RPBE": 2.61, "ωB97M-V": 2.23}, "agreement": "The slab's 4 methods with dispersion span 0.15 eV, or 7% of r²SCAN+rVV10's value.", "zero_point_term_to_add_eV": {"r²SCAN+rVV10": -0.07}}, {"quantity": "saddle's energy from the gas", "definition": "The energy of the saddle less that of the reactants apart. It's negative where the saddle lies below the gas's level.", "eV": {"r²SCAN+rVV10": 1.55, "HSE06-D3(BJ)": 1.75, "rev-vdW-DF2": 1.66, "RPBE": 2.93, "ωB97M-V": 1.59}, "agreement": "The slab's 4 methods with dispersion agree on the sign, and span 0.20 eV, or 13% of r²SCAN+rVV10's value. RPBE, without dispersion, has the same sign as r²SCAN+rVV10."}, {"quantity": "reverse barrier", "definition": "The energy of the saddle less that of the path's end.", "eV": {"r²SCAN+rVV10": 1.2, "HSE06-D3(BJ)": 1.3, "rev-vdW-DF2": 1.14, "RPBE": 1.27, "ωB97M-V": 1.31}, "agreement": "The slab's 4 methods with dispersion span 0.17 eV, or 14% of r²SCAN+rVV10's value.", "zero_point_term_to_add_eV": {"r²SCAN+rVV10": -0.03}}, {"quantity": "largest rise", "definition": "Each method's own largest rise from one state to a later one, between the reactants and the products, among the states that it calculated. In r²SCAN+rVV10 it's from the path's start to the saddle.", "eV": {"r²SCAN+rVV10": 2.18, "HSE06-D3(BJ)": 2.27, "rev-vdW-DF2": 2.12, "RPBE": 2.93, "ωB97M-V": 2.23}, "agreement": "The slab's 4 methods with dispersion span 0.15 eV, or 7% of r²SCAN+rVV10's value.", "zero_point_term_to_add_eV": {"r²SCAN+rVV10": -0.07}}, {"quantity": "adsorption energy", "definition": "The energy of the path's start less that of the reactants apart. It's negative where the gas binds, before it reacts. Only places near the reacting sites were searched.", "eV": {"r²SCAN+rVV10": -0.63, "HSE06-D3(BJ)": -0.51, "rev-vdW-DF2": -0.46, "RPBE": 0.32, "ωB97M-V": -0.64}, "agreement": "The slab's 4 methods with dispersion agree on the sign, and span 0.18 eV, or 29% of r²SCAN+rVV10's value. RPBE, without dispersion, has the opposite sign to r²SCAN+rVV10."}, {"quantity": "reaction energy", "definition": "The energy of the products apart less that of the reactants apart. It's negative where the step releases energy. The surface after was relaxed from this path's end, and may not be in its lowest form.", "eV": {"r²SCAN+rVV10": 0.98, "HSE06-D3(BJ)": 0.95, "rev-vdW-DF2": 1.05, "RPBE": 1.81, "ωB97M-V": 0.8}, "agreement": "The slab's 4 methods with dispersion agree on the sign, and span 0.25 eV, or 26% of r²SCAN+rVV10's value. RPBE, without dispersion, has the same sign as r²SCAN+rVV10."}, {"quantity": "reaction energy before anything leaves", "definition": "The energy of the path's end less that of the reactants apart.", "eV": {"r²SCAN+rVV10": 0.35, "HSE06-D3(BJ)": 0.45, "rev-vdW-DF2": 0.51, "RPBE": 1.66, "ωB97M-V": 0.28}, "agreement": "The slab's 4 methods with dispersion agree on the sign, and span 0.23 eV, or 66% of r²SCAN+rVV10's value. RPBE, without dispersion, has the same sign as r²SCAN+rVV10."}, {"quantity": "desorption energy of what leaves", "definition": "The energy of the products apart less that of the path's end. It includes the surface's relaxation afterwards, and no barrier to it was searched for.", "eV": {"r²SCAN+rVV10": 0.63, "HSE06-D3(BJ)": 0.5, "rev-vdW-DF2": 0.54, "RPBE": 0.15, "ωB97M-V": 0.52}, "agreement": "The slab's 4 methods with dispersion agree on the sign, and span 0.13 eV, or 21% of r²SCAN+rVV10's value. RPBE, without dispersion, has the same sign as r²SCAN+rVV10.", "zero_point_term_to_add_eV": {"r²SCAN+rVV10": -0.09}}, {"quantity": "reaction energy once the surface has settled", "definition": "The same equation's energy, with the surface after in the lowest form that a separate search found for the ligand on that atom. It was relaxed by DFT, at a cutoff of 570 eV throughout, and no path to it was calculated. This record's doubts don't cover that form.", "eV": {"r²SCAN+rVV10": 0.62, "rev-vdW-DF2": 0.7, "RPBE": 1.64, "HSE06-D3(BJ)": 0.63, "ωB97M-V": 0.47}, "agreement": "The slab's 4 methods with dispersion agree on the sign, and span 0.23 eV, or 37% of r²SCAN+rVV10's value. RPBE, without dispersion, has the same sign as r²SCAN+rVV10."}], "rate_constants": {"about": "log₁₀ of rates in s⁻¹ over one saddle at one site, by harmonic transition-state theory. Each takes its method's energies, and r²SCAN+rVV10's quantum vibrations of the atoms that the zero-point terms cover, with those under 50 cm⁻¹ raised to that. The spread is that of the methods with dispersion. It isn't the whole error, since tunnelling, other paths, anharmonic motion and the other atoms' entropy are left out. None is given where a barrier is too low for the theory, or from a molecule that the method binds by under 3kT. They haven't been checked against measurements, and aren't rates of growth or etching.", "tables": [{"of": "From the path's start over the saddle. The molecule can desorb instead, so this doesn't rank gases by how readily they react.", "rates": [{"celsius": 150, "log10_per_second": {"r²SCAN+rVV10": -12.6, "HSE06-D3(BJ)": -13.7, "rev-vdW-DF2": -12.0, "RPBE": null, "ωB97M-V": -13.3}, "spread_in_decades": 1.7}, {"celsius": 250, "log10_per_second": {"r²SCAN+rVV10": -7.8, "HSE06-D3(BJ)": -8.7, "rev-vdW-DF2": -7.3, "RPBE": null, "ωB97M-V": -8.3}, "spread_in_decades": 1.4}, {"celsius": 350, "log10_per_second": {"r²SCAN+rVV10": -4.6, "HSE06-D3(BJ)": -5.3, "rev-vdW-DF2": -4.1, "RPBE": null, "ωB97M-V": -5.0}, "spread_in_decades": 1.2}]}, {"of": "Backwards from the path's end over the saddle. The molecule can desorb instead, so this doesn't rank gases by how readily they react.", "rates": [{"celsius": 150, "log10_per_second": {"r²SCAN+rVV10": -2.0, "HSE06-D3(BJ)": -3.2, "rev-vdW-DF2": -1.3, "RPBE": null, "ωB97M-V": -3.3}, "spread_in_decades": 2.0}, {"celsius": 250, "log10_per_second": {"r²SCAN+rVV10": 0.6, "HSE06-D3(BJ)": -0.3, "rev-vdW-DF2": 1.2, "RPBE": null, "ωB97M-V": -0.4}, "spread_in_decades": 1.6}, {"celsius": 350, "log10_per_second": {"r²SCAN+rVV10": 2.4, "HSE06-D3(BJ)": 1.6, "rev-vdW-DF2": 2.9, "RPBE": null, "ωB97M-V": 1.5}, "spread_in_decades": 1.4}]}]}, "states": {"about": "All of these are r²SCAN+rVV10's, unless a key names another method. An atom's number is its place in the cell, and a bonded neighbour is any atom within about 1.3 times the sum of the covalent radii, which at a saddle can be a mere contact. Energies count from the surface before the step, with any arriving gas far away. An imaginary wavenumber is from DFT's curvature along a direction that the optimiser's model gave, so its size is a lower limit. Stiff vibrations are the harmonic ones above 1300 cm⁻¹, of the atoms around the reacting bonds alone. A slab's gap and edges are those of the whole thin slab at its k-points, surface states and underside included, so they aren't the material's own. Where a molecule has no bound empty level, its LUMO is a state of its box. The dipole is the whole cell's, and is positive where its positive end is on top.", "in_order": [{"state": "the surface before the step", "is": "a minimum", "lengths_Å": {"F133–Si85": 1.59}, "stiff_vibrations_per_cm": [3558], "bonded_neighbours_Å": {"Si85": "F133 1.59, N99 1.69, N94 1.71, N79 1.72", "F133": "Si85 1.59"}, "bader_charges_e": {"Si85": 3.27, "F133": -0.88}, "gap_eV": {"r²SCAN+rVV10": 4.66, "HSE06-D3(BJ)": 5.05}, "band_edges_from_the_vacuum_eV": {"r²SCAN+rVV10": {"highest_filled": -6.26, "lowest_empty": -1.6}, "HSE06-D3(BJ)": {"highest_filled": -6.92, "lowest_empty": -1.87}}, "dipole_e_Å": -0.94}, {"state": "the arriving gas", "is": "a molecule of C₅H₂O₂F₆", "lengths_Å": {"H142–O155": 1.01}, "stiff_vibrations_per_cm": [1388, 1543, 1665, 2895], "bonded_neighbours_Å": {"H142": "O155 1.01", "O143": "C144 1.23", "O155": "H142 1.01, C150 1.31"}, "bader_charges_e": {"H142": 0.65, "O143": -1.15, "O155": -1.16}, "homo_lumo_gap_eV": {"r²SCAN+rVV10": 3.76, "HSE06-D3(BJ)": 4.67}}, {"state": "the path's start", "is": "a minimum", "energy_eV": -0.63, "lengths_Å": {"O143–Si85": 3.29, "H142–F133": 2.25, "H142–O155": 1.01, "F133–Si85": 1.6}, "stiff_vibrations_per_cm": [1395, 1510, 1656, 3004, 3516], "bonded_neighbours_Å": {"Si85": "F133 1.60, N99 1.69, N94 1.72, N79 1.72", "F133": "Si85 1.60", "H142": "O155 1.01", "O143": "C144 1.23", "O155": "H142 1.01, C150 1.31"}, "bader_charges_e": {"Si85": 3.27, "F133": -0.88, "H142": 0.66, "O143": -1.16, "O155": -1.17, "sum over the atoms from the gas": 0.0}, "gap_eV": {"r²SCAN+rVV10": 2.34, "HSE06-D3(BJ)": 3.38}, "dipole_e_Å": -0.87}, {"state": "the saddle", "is": "a saddle", "energy_eV": 1.55, "lengths_Å": {"O143–Si85": 1.81, "H142–F133": 1.04, "H142–O155": 1.32, "F133–Si85": 2.34}, "angles_deg": {"F133–Si85–O143": 68, "O155–H142–F133": 170, "Si85–F133–H142": 102}, "imaginary_wavenumber_per_cm": 159, "stiff_vibrations_per_cm": [1430, 1627, 2071, 3570], "bonded_neighbours_Å": {"Si85": "N99 1.69, N94 1.72, N79 1.76, O143 1.81", "F133": "H142 1.04", "H142": "F133 1.04", "O143": "C144 1.29, Si85 1.81", "O155": "C150 1.24"}, "bader_charges_e": {"Si85": 3.22, "F133": -0.8, "H142": 0.72, "O143": -1.35, "O155": -1.19}, "gap_eV": {"r²SCAN+rVV10": 1.82, "HSE06-D3(BJ)": 2.8}, "dipole_e_Å": -0.78}, {"state": "the path's end", "is": "a minimum", "energy_eV": 0.35, "lengths_Å": {"O143–Si85": 1.7, "H142–F133": 0.96, "H142–O155": 1.6, "F133–Si85": 4.26}, "stiff_vibrations_per_cm": [1433, 1705, 3325, 3551], "bonded_neighbours_Å": {"Si85": "N99 1.69, N94 1.71, N79 1.72, O143 1.70", "F133": "H142 0.96", "H142": "F133 0.96", "O143": "C144 1.32, Si85 1.70", "O155": "C150 1.22"}, "bader_charges_e": {"Si85": 3.25, "F133": -0.77, "H142": 0.73, "O143": -1.41, "O155": -1.16}, "gap_eV": {"r²SCAN+rVV10": 1.93, "HSE06-D3(BJ)": 2.96}, "dipole_e_Å": -0.83}, {"state": "the surface after the step", "is": "a minimum", "lengths_Å": {"O143–Si85": 1.69}, "stiff_vibrations_per_cm": [1421, 1757, 3549], "bonded_neighbours_Å": {"Si85": "O143 1.69, N99 1.69, N94 1.71, N79 1.72", "O143": "C144 1.33, Si85 1.69", "O155": "C150 1.21"}, "bader_charges_e": {"Si85": 3.25, "O143": -1.42, "O155": -1.14}, "gap_eV": {"r²SCAN+rVV10": 2.39, "HSE06-D3(BJ)": 3.44}, "band_edges_from_the_vacuum_eV": {"r²SCAN+rVV10": {"highest_filled": -6.26, "lowest_empty": -3.87}, "HSE06-D3(BJ)": {"highest_filled": -6.9, "lowest_empty": -3.46}}, "dipole_e_Å": -0.93}, {"state": "the leaving gas", "is": "a molecule of HF", "lengths_Å": {"H142–F133": 0.92}, "stiff_vibrations_per_cm": [4093], "bonded_neighbours_Å": {"F133": "H142 0.92", "H142": "F133 0.92"}, "bader_charges_e": {"F133": -0.72, "H142": 0.72}, "homo_lumo_gap_eV": {"r²SCAN+rVV10": 9.74, "HSE06-D3(BJ)": 10.74}}]}, "structures": {"about": "Positions in Å of the reacting groups and the atoms that hold them, with the vacuum along +z. The minima and saddles are r²SCAN+rVV10's. The slab is periodic in its plane, so two bonded atoms may be printed a cell apart.", "the path's start": "N79 2.00 1.40 11.53; Si85 1.54 2.21 12.98; N94 2.19 3.80 13.15; N99 -0.14 2.34 12.95; F133 2.08 1.38 14.23; H142 1.88 2.47 16.19; O143 0.26 2.69 15.97; C144 0.10 3.79 16.49; C145 -1.33 4.36 16.53; F146 -1.36 5.69 16.58; F147 -2.02 3.97 15.44; F148 -1.96 3.88 17.61; C149 1.15 4.55 17.10; C150 2.40 4.01 17.09; C151 3.58 4.70 17.76; F152 3.37 6.02 17.86; F153 3.73 4.22 19.01; F154 4.71 4.50 17.10; O155 2.72 2.85 16.58; H156 0.97 5.52 17.52", "the saddle": "N79 1.97 1.40 11.64; Si85 1.48 2.22 13.12; N94 2.23 3.77 13.18; N99 -0.18 2.42 12.89; F133 3.17 0.94 14.12; H142 3.48 1.55 14.89; O143 1.16 1.89 14.87; C144 1.06 2.62 15.93; C145 -0.35 2.59 16.55; F146 -0.42 3.24 17.71; F147 -1.24 3.16 15.71; F148 -0.72 1.32 16.75; C149 2.02 3.36 16.57; C150 3.42 3.25 16.38; C151 4.28 4.23 17.21; F152 3.80 5.48 17.10; F153 4.22 3.89 18.51; F154 5.54 4.22 16.82; O155 4.05 2.41 15.73; H156 1.69 4.01 17.37", "the path's end": "N79 1.98 1.39 11.57; Si85 1.53 2.23 12.99; N94 2.19 3.80 13.14; N99 -0.15 2.37 12.95; F133 4.37 -0.21 15.01; H142 4.50 0.69 15.33; O143 2.04 1.44 14.41; C144 1.70 1.65 15.67; C145 0.31 1.17 16.07; F146 0.27 0.82 17.36; F147 -0.58 2.18 15.92; F148 -0.07 0.14 15.34; C149 2.44 2.26 16.62; C150 3.79 2.72 16.48; C151 4.16 3.96 17.34; F152 3.30 4.96 17.11; F153 4.07 3.62 18.64; F154 5.39 4.38 17.09; O155 4.67 2.21 15.81; H156 1.96 2.44 17.57"}, "notes_on_the_results": {"doubts": ["The crystal's own narrow channels run straight through the slab, to its held back. Its lowest empty level lies at its back.", "This path leaves the surface 0.36 eV above its lowest form, so its reaction energy, and any rise to its products, overstate what the exchange has to cost."]}, "run_times": ["search for a molecule's low forms with the learned potential OrbMol-v2, 2 runs (2 to 15 atoms): 16 to 82 s each on 8 vCPUs (AMD EPYC).", "search for the step's paths with the learned potential PET-MAD and D3(BJ) (156 atoms): 5,958 s on 16 vCPUs (Intel Xeon).", "r²SCAN+rVV10 relaxation, with the learned potential PET-MAD choosing the steps, 9 runs (141 to 156 atoms): 56 to 171 s each on 16 vCPUs (AMD EPYC, Intel Xeon).", "r²SCAN+rVV10 single point, with a search for lower electronic states, 12 runs (141 to 156 atoms): 74 to 288 s each on 16 vCPUs (AMD EPYC, AMD EPYC 9755, Intel Xeon, Intel Xeon 6975P-C).", "r²SCAN+rVV10 relaxation of a molecule in the DFT code, with the learned potential PET-MAD choosing the steps, 3 runs (2 to 15 atoms): 15 to 44 s each on 8 vCPUs (AMD EPYC).", "r²SCAN+rVV10 single point of a molecule in the DFT code, with a search for lower electronic states, 4 runs (2 to 15 atoms): 14 to 38 s each on 8 vCPUs (AMD EPYC, Intel Xeon).", "r²SCAN+rVV10 search for saddles and their ends in the DFT code, with the learned potential PET-MAD choosing the steps (156 atoms): 783 s on 16 vCPUs (AMD EPYC).", "rev-vdW-DF2 single point of a molecule in the DFT code, with a search for lower electronic states, 3 runs (2 to 15 atoms): 14 to 22 s each on 8 vCPUs (AMD EPYC).", "RPBE single point of a molecule in the DFT code, with a search for lower electronic states, 3 runs (2 to 15 atoms): 8 to 12 s each on 8 vCPUs (AMD EPYC).", "HSE06-D3(BJ) single point of a molecule in the DFT code, with a search for lower electronic states, 2 runs (15 atoms): 17 to 19 s each on one H200.", "ωB97M-V single point of a molecule in the DFT code, with a search for lower electronic states, 2 runs (15 atoms): 18 to 22 s each on one H200.", "HSE06-D3(BJ) single point of a molecule in the DFT code, with a search for lower electronic states, 2 runs (2 atoms): 13 to 19 s each on 8 vCPUs (AMD EPYC).", "ωB97M-V single point of a molecule in the DFT code, with a search for lower electronic states, 2 runs (2 atoms): 36 to 66 s each on 8 vCPUs (AMD EPYC).", "rev-vdW-DF2 single point, with a search for lower electronic states, 3 runs (141 to 154 atoms): 35 to 56 s each on 16 vCPUs (AMD EPYC).", "RPBE single point, with a search for lower electronic states, 3 runs (141 to 154 atoms): 34 to 36 s each on 16 vCPUs (AMD EPYC).", "HSE06-D3(BJ) single point, with a search for lower electronic states, 3 runs (141 to 154 atoms): 12 to 18 s each on one H200.", "ωB97M-V single point, with a search for lower electronic states, 3 runs (141 to 154 atoms): 25 to 35 s each on one H200.", "rev-vdW-DF2 single points on 4 structures in the DFT code, with a search for lower electronic states (156 atoms): 225 s on 16 vCPUs (Intel Xeon).", "RPBE single points on 4 structures in the DFT code, with a search for lower electronic states (156 atoms): 130 s on 16 vCPUs (AMD EPYC).", "HSE06-D3(BJ) single points on 4 structures in the DFT code, with a search for lower electronic states (156 atoms): 58 s on one H100.", "ωB97M-V single points on 4 structures in the DFT code, with a search for lower electronic states (156 atoms): 155 s on one H100.", "r²SCAN+rVV10 force constants by finite differences in the DFT code, 5 runs (141 to 156 atoms): 464 to 1,530 s each on 16 vCPUs (Intel Xeon).", "r²SCAN+rVV10 force constants by finite differences in the DFT code, 2 runs (2 to 15 atoms): 41 to 146 s each on 8 vCPUs (AMD EPYC).", "search for bound states with the learned potential PET-MAD and D3(BJ) (156 atoms): 475 s on 16 vCPUs (AMD EPYC).", "search for low forms with the learned potential PET-MAD and D3(BJ) (154 atoms): 1,588 s on 16 vCPUs (AMD EPYC).", "r²SCAN+rVV10 relaxation of a molecule in the DFT code, with the learned potential OrbMol-v2 choosing the steps, 2 runs (2 to 15 atoms): 12 to 27 s each on 16 vCPUs (AMD EPYC).", "r²SCAN+rVV10 single point of a molecule in the DFT code, with a search for lower electronic states (15 atoms): 29 s on 16 vCPUs (AMD EPYC).", "rev-vdW-DF2 single point of a molecule in the DFT code, with a search for lower electronic states (15 atoms): 20 s on 16 vCPUs (AMD EPYC).", "RPBE single point of a molecule in the DFT code, with a search for lower electronic states (15 atoms): 13 s on 16 vCPUs (AMD EPYC)."]}